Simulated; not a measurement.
{"step": "CH2C* → CHC* + H*", "covered_by": "N*, 4 in the cell, or 3.9 a nm²", "face": "Ir(111)", "about": "Part of a network of reactions for the thermal atomic layer deposition of Ir on itself. The slab was cut from the crystal at rev-vdW-DF2's lattice (a = 3.859 Å), and is 11.1 Å thick, with its lowest 67% of atoms held. In rev-vdW-DF2's tests of this slab with Cl, CO and an adatom, a finer k-mesh than the energies' moved an energy of adsorption by up to 0.02 eV (1.0%), a wider cell (where the site was the same) by 0.05 eV (2.3%), and more held layers by 0.06 eV (2.9%), where the percentages are of those energies' mean size.", "method": "Plane-wave PAW DFT in our DFT code. rev-vdW-DF2 made the structures and vibrations, from starts that learned potentials proposed, and r²SCAN+rVV10, optB88-vdW and RPBE are single points on those structures. optB88-vdW is close kin to rev-vdW-DF2, so their agreement shows little. RPBE has no dispersion, so it binds large fragments too weakly, to the slab and to each other. A star marks what is adsorbed. Energies are electronic, with no zero-point energy unless they say so. PET-MAD ran with D3 dispersion. The slab is Ir96, with its lowest 64 atoms held, in a cell of 1.03 nm² by 27.5 Å, with a dipole correction. Its k-mesh is 2×2 shifted for structures and 3×3 shifted for energies, which are extrapolated from a Gaussian smearing of 0.2 eV. Each energy had a search for lower electronic states. rev-vdW-DF2's also tested for a magnet, and the other methods have spin only where it found one. In a bond or a structure the slab's atoms are marked (s) and the layer's (l), and z is from the slab's highest atom under the layer alone. Atoms count as bonded within 1.22 times the sum of their covalent radii plus 0.1 Å, and hollows of different stacking aren't told apart. Wavenumbers are with the slab held still, so by the reduced mass the stretch of a bond to one of its atoms is too low, by up to about half where that atom is much the lighter. The layer is held still too, so the stretch of a heavy atom's bond to one of its light atoms can be several times too low. The layer's copies are spectators, and whatever the equation names is added to them. Every structure has that same count, which stay whole on the slab but are arranged anew, and its energy is taken against the layer alone, as its own search arranged it, which needn't be the lowest way. What is added can squeeze the spectators into the rest of a small cell, which can cost more than on a wide face at this coverage. Only a metal atom that is added, bare or in a complex, may bond to spectators, and not if one of its ligands is their like. Any other bond to one counts as another species, and so as another step. Whether such a layer would form, or last at a process's temperature, isn't tested here. Each reactant and product is at its lowest found, in a cell of its own with the whole layer.", "the_layer_alone_in_rev-vdW-DF2": {"copies_by_their_bonds": {"N to 3 Ir": 4}}, "search": "The learned potential PET-MAD began 18 scans and 40 guesses with the bonds half made, tried tops in 112 further arrangements of the spectators, and refined the lowest. DFT tried 3 of its lowest paths, and a lower one may exist. Moves between sites, of the spectators too, are taken to be faster than the step.", "known_errors": ["Against 15 barriers of small molecules on Ru, Rh, Ir and NiAl, derived from measurements (three are those of functionals that match molecular beams, one of them RPBE), the mean absolute error was 0.41 eV (46% of the mean size) in rev-vdW-DF2, 0.50 (55%) in r²SCAN+rVV10, 0.35 (39%) in optB88-vdW and 0.16 (18%) in RPBE. On average rev-vdW-DF2 put the 7 from the gas 0.56 eV (77%) too low, the 5 splittings on the surface 0.29 eV (31%) too low and the 3 recombinations 0.28 eV (22%) too high. In rev-vdW-DF2, 29 differences between them of over 0.2 eV (0.87 on average) were 58% off, and 86% had the right sign. So rev-vdW-DF2 missed our pass mark (0.2 eV and 25%, with differences under 50% off and 85% right in sign). RPBE met it. Trends between faces are barely tested. No measured case had a halogen, a precursor or a large ligand, or was on Mo or a silicide.", "That check is of clean faces. Among spectators only two values were checked, water's binding among O on Ru and CO's barrier to burning among O on Rh (with 0.44 of a layer, against the measured 0.5), and the mean absolute error was 0.18 eV (20% of the mean size) in rev-vdW-DF2, 0.33 (37%) in r²SCAN+rVV10, 0.18 (21%) in optB88-vdW and 0.27 (30%) in RPBE. These are too few for a pass.", "A lower arrangement may exist. A fragment that is no step's reactant has seldom had such a start.", "Of 161 random states and tops on covered faces, a search twice as long from another seed found one lower by over 0.1 eV for 29 (18%), by 1.12 eV at most, and only a higher one for 25. It found one for 1 of the 2 that had none.", "In 14 random cases with no spin in the narrower cells, VASP's r²SCAN+rVV10 gave the saddles' heights over their two ends within 0.008 eV of this program's on average (1.0% of their mean size), and 0.04 eV at worst."], "outcome": "The top is a saddle that was converged on DFT's forces, with a negative curvature along its mode. DFT relaxations from its two sides gave the structures before and after it. Those could stop at 0.05 eV/Å, so either may be a shelf and no true minimum.", "top_above_the_reactants_eV": {"covered": {"rev-vdW-DF2": 1.67, "r²SCAN+rVV10": 1.74, "optB88-vdW": 1.73, "RPBE": 1.78, "range": "0.11 eV, 6% of their mean size (0.07 eV without RPBE)"}, "clean": {"rev-vdW-DF2": 1.44, "r²SCAN+rVV10": 1.46, "optB88-vdW": 1.5, "RPBE": 1.55}}, "top_above_the_products_eV": {"covered": {"rev-vdW-DF2": 0.82, "r²SCAN+rVV10": 0.96, "optB88-vdW": 0.8, "RPBE": 0.8, "range": "0.16 eV, 19% of their mean size (0.16 eV without RPBE)"}, "clean": {"rev-vdW-DF2": 0.78, "r²SCAN+rVV10": 0.89, "optB88-vdW": 0.78, "RPBE": 0.8}}, "reaction_energy_eV": {"covered": {"rev-vdW-DF2": 0.85, "r²SCAN+rVV10": 0.78, "optB88-vdW": 0.93, "RPBE": 0.98, "range": "0.20 eV, 23% of their mean size (0.15 eV without RPBE)", "signs": "agree"}, "clean": {"rev-vdW-DF2": 0.66, "r²SCAN+rVV10": 0.58, "optB88-vdW": 0.72, "RPBE": 0.75}}, "rise_of_the_top_from_the_clean_face_eV": {"rev-vdW-DF2": 0.66, "r²SCAN+rVV10": 0.71, "optB88-vdW": 0.63, "RPBE": 0.66, "range": "0.08 eV, 12% of their mean size (0.08 eV without RPBE)", "signs": "agree"}, "rates": {"about": "By transition-state theory, at kT/h over the highest in free energy of the top and the two sides, with no tunnelling, diffusion or count of equivalent paths. Where two fragments meet, a constant is per site, and is to be multiplied by both coverages. The adsorbate's atoms vibrate harmonically on a rigid slab, with imaginary modes and those under 50 cm⁻¹ raised to that, which understates the entropy of what is loosely bound. They leave out the layer's own vibrations and the entropy of its arrangements.", "°C": [200, 300, 400], "forward": {"rev-vdW-DF2_zero_point_change_to_the_top_eV": -0.2, "rev-vdW-DF2_prefactor_over_the_top_at_300_°C_per_s": "1.2e+13", "log10_rate_constant_per_s": {"rev-vdW-DF2": [-2.7, 0.2, 2.2], "r²SCAN+rVV10": [-3.3, -0.4, 1.7], "optB88-vdW": [-3.3, -0.3, 1.7], "RPBE": [-3.8, -0.8, 1.4], "range": [1.1, 1.0, 0.8], "range_without_RPBE": [0.6, 0.6, 0.5]}}, "backward": {"rev-vdW-DF2_zero_point_change_to_the_top_eV": -0.06, "rev-vdW-DF2_prefactor_over_the_top_at_300_°C_per_s": "5.2e+12", "log10_rate_constant_per_s": {"rev-vdW-DF2": [4.6, 6.1, 7.1], "r²SCAN+rVV10": [3.2, 4.8, 6.0], "optB88-vdW": [4.8, 6.2, 7.2], "RPBE": [4.8, 6.2, 7.2], "range": [1.6, 1.4, 1.2], "range_without_RPBE": [1.6, 1.4, 1.2]}}}, "in_rev-vdW-DF2": {"apart": {"CH2C*": "C to 3 Ir; C to 1 Ir", "CHC*": "C to 3 Ir; C to 2 Ir", "H*": "H to 1 Ir"}, "along_the_path": {"before": {"eV_against_the_top_on_the_structures_mesh": -1.52, "parting_C2–H3_Å": 1.09, "bonded": "C to 3 Ir; C to 1 Ir"}, "top": {"eV_against_the_top_on_the_structures_mesh": 0.0, "parting_C2–H3_Å": 1.64, "bonded": "C to 3 Ir; C to 1 Ir; H to 1 Ir"}, "after": {"eV_against_the_top_on_the_structures_mesh": -0.45, "parting_C2–H3_Å": 2.84, "bonded": "C to 3 Ir; C to 1 Ir; H to 1 Ir"}}, "at_the_top": {"bonds_to_the_slab_Å": {"C1–Ir(s)": [1.99, 2.05, 2.18], "C2–Ir(s)": [2.05], "H3–Ir(s)": [1.72]}, "own_bonds_Å": {"C1–C2": 1.38, "C2–H4": 1.09}, "bader_charge_e": -0.35, "bader_charges_e": {"C1": -0.31, "C2": -0.16, "H3": -0.03, "H4": 0.15}, "work_function_eV": {"the_layer_alone": 5.93, "with_it": 5.51}, "wavenumbers_cm-1": "982i 231 294 407 454 536 665 726 896 1240 1464 3119", "to_the_nearest_spectators_Å": ["C1–N(l) 3.01", "H3–N(l) 3.40", "C1–N(l) 4.58"], "structure_Å": "C1 0.00 0.00 1.30; C2 -0.36 1.19 1.89; H3 -1.95 1.47 1.59; H4 -0.30 1.66 2.88; Ir(s) -1.20 -0.76 -0.09; Ir(s) 0.17 1.73 -0.01; Ir(s) 1.52 -0.77 0.16; Ir(s) -2.55 1.60 -0.01; N(l) 3.00 0.15 1.17; N(l) -2.55 4.79 1.10; N(l) -4.00 -2.22 1.14"}}, "run_times": ["a search for a fragment's layers with the learned potential PET-MAD (116 atoms): 1,474 s on 16 vCPUs (AMD EPYC).", "anneals by molecular dynamics, and relaxations with a learned potential, and not DFT (100 atoms): 90 s on one shared H100.", "relaxations with a learned potential, and not DFT (100 atoms): 1 s on one shared H100.", "rev-vdW-DF2 relaxation of a slab in our DFT code, 4 runs (100 atoms): 60 to 94 s each on 16 vCPUs (AMD EPYC).", "rev-vdW-DF2 single point on a slab in our DFT code, with a search for lower electronic states, 3 runs (100 to 104 atoms): 98 to 1,480 s each on 16 vCPUs (AMD EPYC, Intel Xeon).", "a search for a fragment's poses with the learned potential PET-MAD (100 atoms): 146 s on 16 vCPUs (AMD EPYC).", "a search for a step's saddles with the learned potential PET-MAD, 2 runs (100 to 104 atoms): 437 to 986 s each on 16 vCPUs (AMD EPYC).", "a search for a fragment's poses among spectators with the learned potential PET-MAD (104 atoms): 267 s on 16 vCPUs (Intel Xeon).", "rev-vdW-DF2 search for a saddle and its ends in our DFT code, with the learned potential PET-MAD choosing the steps (104 atoms): 967 s on 16 vCPUs (AMD EPYC).", "r²SCAN+rVV10 single point on a slab in our DFT code, with a search for lower electronic states, 2 runs (100 to 104 atoms): 194 to 540 s each on 16 vCPUs (AMD EPYC).", "optB88-vdW single point on a slab in our DFT code, with a search for lower electronic states, 2 runs (100 to 104 atoms): 56 to 216 s each on 16 vCPUs (AMD EPYC, Intel Xeon).", "RPBE single point on a slab in our DFT code, with a search for lower electronic states, 2 runs (100 to 104 atoms): 61 to 131 s each on 16 vCPUs (AMD EPYC, Intel Xeon).", "rev-vdW-DF2 force constants of an adsorbate by finite differences in our DFT code (104 atoms): 619 s on 16 vCPUs (AMD EPYC)."]}